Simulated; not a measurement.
{"material": "amorphous Al₂Mg₂O₅ on monolayer MoSe₂", "family": "amorphous insulators on monolayer channels", "design": {"channel": "MoSe2", "host": "Mg", "guest": "Al", "share": 0.5, "nitrogen": 0}, "what": "one cell of amorphous Al₂Mg₂O₅", "formula": "Al28Mg28O70", "method": "Quenched from the melt with the learned potential PET-MAD, which also gave the vibrations, and relaxed with its cell in r²SCAN (our DFT code). The gap with vibrations is from one snapshot, so its difference from the gap at rest is noisy. A gap is at Γ. It passes over one filled level for every 20 anions, and up to as many empty ones that are spread over fewer than ten atoms. The optical permittivity is from r²SCAN in VASP.", "check_against_measurements": {"summary": "This method failed its check, against 20 barriers for holes by photoemission on MoS₂ and WS₂ of one or more layers. A change of insulator was 1.31 eV off (root mean square), where 0.5 was allowed and predicting no change gives 1.28. The values were 1.0 eV off, and the worst, one each of TiO₂ and ZnO, 2.5 eV. Three changes of channel on silica were 0.95 eV off, against 0.57. Six conduction edges by internal photoemission were from 0.4 eV too low to 1.4 eV too high. These figures are from before hydrogen was tethered to the anions in the melt. The channel's gap, which the barrier for electrons subtracts, is unchecked, as are the density, the permittivity and the bonds.", "properties": {}}, "caveats": ["By our own rule, a cell is partly crystallised if its cations' strongest Bragg peak is over half a perfect crystal's. Glassy ones have 0.15 to 0.4 of it, and some lie between.", "The hybrid's gaps of these glasses can miss those of real films by about 2 eV either way. Silica's is 9.9 eV against a measured 8.9 (Afanas'ev and Stesmans, 2000)."], "quench_ps": 13.8, "partly_crystallised": false, "density_g_cm3": 2.924, "optical_permittivity_zz": 2.74, "gap_ev": {"r2scan": 4.017, "hse06": 5.06, "dielectric_dependent_pbe0": 6.926, "dielectric_dependent_pbe0_with_vibrations": 6.629}, "cations": {"Al": {"anions_around": 4.214, "median_bond_angstrom": 1.78}, "Mg": {"anions_around": 4.571, "median_bond_angstrom": 2.019}}, "largest_force_left_ev_angstrom": 0.015, "structure_from_learned_potential": {"lattice_angstrom": [[11.295, 0.0, 0.0], [0.0, 11.295, 0.0], [0.0, 0.0, 11.295]], "sites_fractional": [["Al", 0.7623, 0.8271, 0.4396], ["O", 0.155, 0.4577, 0.0427], ["O", 0.4119, 0.4758, 0.7758], ["O", 0.7489, 0.95, 0.0876], ["O", 0.8908, 0.2372, 0.4676], ["Al", 0.6638, 0.8335, 0.1538], ["Mg", 0.0871, 0.0441, 0.3337], ["Mg", 0.4714, 0.7175, 0.7152], ["O", 0.4264, 0.0688, 0.9156], ["Al", 0.0524, 0.8228, 0.4681], ["Mg", 0.5726, 0.5815, 0.175], ["O", 0.9635, 0.0805, 0.2241], ["O", 0.1547, 0.4982, 0.77], ["Al", 0.7032, 0.6154, 0.6036], ["O", 0.9405, 0.0981, 0.9019], ["Al", 0.2505, 0.1155, 0.1173], ["Al", 0.8576, 0.8055, 0.7013], ["O", 0.0794, 0.2765, 0.7081], ["Al", 0.5066, 0.9444, 0.3526], ["Al", 0.6264, 0.1572, 0.4334], ["Al", 0.2884, 0.574, 0.7906], ["Al", 0.8622, 0.5646, 0.0965], ["O", 0.9101, 0.897, 0.4171], ["Mg", 0.2257, 0.3159, 0.259], ["Mg", 0.8908, 0.9231, 0.2122], ["O", 0.5357, 0.2557, 0.7418], ["O", 0.6083, 0.7176, 0.0691], ["Al", 0.448, 0.3692, 0.6739], ["Mg", 0.7954, 0.9956, 0.912], ["O", 0.7593, 0.7841, 0.2727], ["Al", 0.4536, 0.9811, 0.0527], ["O", 0.5861, 0.3394, 0.2083], ["Mg", 0.6912, 0.1004, 0.1626], ["O", 0.992, 0.8389, 0.0946], ["O", 0.7736, 0.8846, 0.5975], ["O", 0.5291, 0.9015, 0.2027], ["O", 0.7, 0.4598, 0.9007], ["Mg", 0.3597, 0.9418, 0.8157], ["Al", 0.4536, 0.2129, 0.8765], ["O", 0.9577, 0.444, 0.5627], ["Mg", 0.9604, 0.1616, 0.0646], ["O", 0.3543, 0.9274, 0.39], ["O", 0.4874, 0.098, 0.3947], ["Mg", 0.2188, 0.3128, 0.9866], ["Al", 0.2258, 0.2304, 0.7294], ["O", 0.3262, 0.2616, 0.1184], ["O", 0.5231, 0.3086, 0.9779], ["O", 0.6712, 0.1045, 0.5736], ["O", 0.9869, 0.7531, 0.6268], ["O", 0.2017, 0.5042, 0.2552], ["O", 0.0446, 0.3306, 0.267], ["O", 0.3396, 0.2708, 0.3772], ["Al", 0.3219, 0.1095, 0.3932], ["Mg", 0.7263, 0.3677, 0.0625], ["O", 0.3063, 0.9747, 0.1097], ["O", 0.4511, 0.5515, 0.0655], ["O", 0.5433, 0.6509, 0.8542], ["O", 0.1628, 0.8794, 0.5727], ["Mg", 0.2794, 0.5695, 0.1006], ["O", 0.8029, 0.2257, 0.1176], ["Mg", 0.7991, 0.6063, 0.3146], ["O", 0.9635, 0.595, 0.2146], ["Mg", 0.1354, 0.7745, 0.7367], ["Al", 0.0526, 0.4585, 0.1718], ["Mg", 0.871, 0.216, 0.2874], ["O", 0.1386, 0.1575, 0.0188], ["Mg", 0.0358, 0.3399, 0.4445], ["Mg", 0.9404, 0.1722, 0.7451], ["O", 0.673, 0.0397, 0.799], ["Al", 0.4732, 0.5819, 0.4664], ["O", 0.4402, 0.4437, 0.5339], ["O", 0.6121, 0.8816, 0.4443], ["O", 0.7296, 0.462, 0.6293], ["O", 0.7947, 0.442, 0.3751], ["O", 0.3255, 0.281, 0.6242], ["O", 0.7645, 0.6806, 0.7292], ["O", 0.4483, 0.8843, 0.6693], ["Mg", 0.0699, 0.7385, 0.2168], ["O", 0.2231, 0.1202, 0.2665], ["Al", 0.1309, 0.03, 0.6062], ["Al", 0.3142, 0.3602, 0.4936], ["Al", 0.9528, 0.7767, 0.9588], ["Mg", 0.3273, 0.8188, 0.5415], ["O", 0.295, 0.6927, 0.6888], ["O", 0.1942, 0.8926, 0.8562], ["O", 0.5557, 0.6512, 0.5778], ["Al", 0.8001, 0.3638, 0.5137], ["Mg", 0.0417, 0.5242, 0.9175], ["O", 0.3089, 0.2704, 0.8526], ["Al", 0.644, 0.4073, 0.3349], ["O", 0.7903, 0.2639, 0.73], ["O", 0.1848, 0.1056, 0.4815], ["Al", 0.0387, 0.4249, 0.6982], ["O", 0.0709, 0.6968, 0.8986], ["O", 0.936, 0.4378, 0.0542], ["O", 0.207, 0.0787, 0.7338], ["Al", 0.2037, 0.5751, 0.3965], ["Mg", 0.9537, 0.6122, 0.5337], ["O", 0.5664, 0.546, 0.3461], ["Al", 0.6677, 0.1675, 0.7174], ["O", 0.1159, 0.873, 0.3271], ["O", 0.0786, 0.6674, 0.4248], ["Mg", 0.8477, 0.0509, 0.5159], ["O", 0.6441, 0.3091, 0.4588], ["O", 0.3109, 0.6459, 0.9286], ["Mg", 0.2162, 0.784, 0.9845], ["O", 0.8841, 0.8601, 0.845], ["Mg", 0.6108, 0.9424, 0.6282], ["Mg", 0.1076, 0.0363, 0.8869], ["Mg", 0.2736, 0.8672, 0.2457], ["O", 0.7309, 0.102, 0.3335], ["Al", 0.4852, 0.2606, 0.122], ["O", 0.1843, 0.4397, 0.4796], ["O", 0.3375, 0.652, 0.4324], ["Al", 0.4664, 0.6975, 0.9815], ["Al", 0.7828, 0.4158, 0.7758], ["O", 0.4338, 0.8489, 0.965], ["O", 0.9282, 0.458, 0.8004], ["O", 0.5243, 0.111, 0.1215], ["Mg", 0.7082, 0.6479, 0.8934], ["O", 0.9796, 0.0493, 0.6291], ["O", 0.732, 0.5223, 0.1649], ["O", 0.7919, 0.6689, 0.4809], ["O", 0.23, 0.7295, 0.1503], ["O", 0.8464, 0.6685, 0.9891], ["Mg", 0.5199, 0.4753, 0.9143]]}, "structure_after_r2scan": {"lattice_angstrom": [[11.168, 0.032, 0.017], [0.032, 11.599, -0.008], [0.017, -0.008, 11.204]], "sites_fractional": [["Al", 0.7614, 0.8218, 0.4405], ["O", 0.1528, 0.4583, 0.0366], ["O", 0.4079, 0.4721, 0.7826], ["O", 0.7543, 0.9483, 0.0899], ["O", 0.89, 0.2462, 0.4652], ["Al", 0.6668, 0.8341, 0.1539], ["Mg", 0.098, 0.0443, 0.3337], ["Mg", 0.4741, 0.7205, 0.7158], ["O", 0.4237, 0.0673, 0.9182], ["Al", 0.0518, 0.824, 0.4674], ["Mg", 0.5713, 0.5884, 0.1786], ["O", 0.9684, 0.0783, 0.2272], ["O", 0.1527, 0.5029, 0.765], ["Al", 0.704, 0.611, 0.6041], ["O", 0.944, 0.0936, 0.8994], ["Al", 0.2561, 0.1216, 0.1187], ["Al", 0.8564, 0.8007, 0.7026], ["O", 0.0772, 0.2792, 0.7103], ["Al", 0.5049, 0.9409, 0.3531], ["Al", 0.6227, 0.1563, 0.4331], ["Al", 0.2883, 0.5754, 0.7897], ["Al", 0.8597, 0.5672, 0.0973], ["O", 0.9069, 0.8919, 0.4157], ["Mg", 0.2275, 0.3245, 0.2555], ["Mg", 0.8986, 0.9233, 0.2157], ["O", 0.5316, 0.2505, 0.7391], ["O", 0.6068, 0.7205, 0.0724], ["Al", 0.4432, 0.3665, 0.6805], ["Mg", 0.7984, 0.9943, 0.9105], ["O", 0.7564, 0.7775, 0.2741], ["Al", 0.4541, 0.9809, 0.0575], ["O", 0.5901, 0.3375, 0.2062], ["Mg", 0.6929, 0.0972, 0.1618], ["O", 0.9931, 0.8352, 0.0953], ["O", 0.7727, 0.8809, 0.6012], ["O", 0.534, 0.9092, 0.1993], ["O", 0.6989, 0.4587, 0.9023], ["Mg", 0.364, 0.9379, 0.8203], ["Al", 0.4523, 0.2078, 0.8765], ["O", 0.9568, 0.4495, 0.5629], ["Mg", 0.9632, 0.1558, 0.0647], ["O", 0.3641, 0.8932, 0.3886], ["O", 0.4796, 0.0931, 0.3977], ["Mg", 0.2166, 0.3134, 0.9833], ["Al", 0.2231, 0.2276, 0.7258], ["O", 0.328, 0.2655, 0.116], ["O", 0.5211, 0.3062, 0.9734], ["O", 0.6699, 0.1031, 0.5732], ["O", 0.9885, 0.7546, 0.6257], ["O", 0.1997, 0.506, 0.2505], ["O", 0.045, 0.3343, 0.2621], ["O", 0.3449, 0.2872, 0.3763], ["Al", 0.3237, 0.1364, 0.3953], ["Mg", 0.7419, 0.3691, 0.0672], ["O", 0.3058, 0.9807, 0.118], ["O", 0.4515, 0.5548, 0.0669], ["O", 0.5431, 0.6505, 0.8544], ["O", 0.1631, 0.88, 0.5724], ["Mg", 0.2774, 0.5713, 0.0966], ["O", 0.8063, 0.221, 0.117], ["Mg", 0.7964, 0.6035, 0.3173], ["O", 0.9646, 0.5944, 0.2132], ["Mg", 0.1373, 0.7768, 0.7359], ["Al", 0.0507, 0.4596, 0.1681], ["Mg", 0.8718, 0.2099, 0.2885], ["O", 0.1411, 0.1588, 0.0199], ["Mg", 0.0281, 0.3512, 0.4376], ["Mg", 0.9414, 0.1702, 0.7414], ["O", 0.6741, 0.0444, 0.801], ["Al", 0.4715, 0.5789, 0.471], ["O", 0.4401, 0.4465, 0.5431], ["O", 0.618, 0.8894, 0.4435], ["O", 0.7254, 0.4602, 0.6308], ["O", 0.7881, 0.4446, 0.3781], ["O", 0.3209, 0.2838, 0.6205], ["O", 0.768, 0.6758, 0.7286], ["O", 0.4503, 0.8825, 0.6723], ["Mg", 0.0692, 0.737, 0.2196], ["O", 0.2268, 0.1345, 0.269], ["Al", 0.1337, 0.0275, 0.6045], ["Al", 0.3129, 0.3714, 0.4957], ["Al", 0.9514, 0.7756, 0.959], ["Mg", 0.3291, 0.8135, 0.5405], ["O", 0.2972, 0.6927, 0.6886], ["O", 0.1947, 0.8927, 0.8565], ["O", 0.5565, 0.6522, 0.5771], ["Al", 0.794, 0.3635, 0.5135], ["Mg", 0.0387, 0.5291, 0.9127], ["O", 0.3077, 0.266, 0.8492], ["Al", 0.6388, 0.4058, 0.3357], ["O", 0.7888, 0.2637, 0.7296], ["O", 0.1965, 0.1017, 0.4837], ["Al", 0.0381, 0.4244, 0.6976], ["O", 0.0707, 0.6981, 0.8962], ["O", 0.9287, 0.4395, 0.0555], ["O", 0.203, 0.0803, 0.7341], ["Al", 0.2015, 0.576, 0.3922], ["Mg", 0.9579, 0.6144, 0.536], ["O", 0.5611, 0.5408, 0.3476], ["Al", 0.6671, 0.1675, 0.717], ["O", 0.1148, 0.8758, 0.3252], ["O", 0.0783, 0.6718, 0.4198], ["Mg", 0.8418, 0.0401, 0.5139], ["O", 0.6396, 0.3053, 0.4575], ["O", 0.3102, 0.6483, 0.9278], ["Mg", 0.2131, 0.7818, 0.983], ["O", 0.881, 0.8572, 0.8459], ["Mg", 0.6101, 0.944, 0.6278], ["Mg", 0.114, 0.037, 0.8885], ["Mg", 0.2761, 0.8617, 0.2451], ["O", 0.7304, 0.1027, 0.3342], ["Al", 0.4894, 0.2609, 0.1192], ["O", 0.1799, 0.4446, 0.4758], ["O", 0.3354, 0.6435, 0.4336], ["Al", 0.4662, 0.6994, 0.9823], ["Al", 0.7805, 0.4117, 0.7765], ["O", 0.4324, 0.8493, 0.9695], ["O", 0.9264, 0.4543, 0.8017], ["O", 0.5241, 0.1138, 0.1211], ["Mg", 0.7092, 0.6411, 0.8915], ["O", 0.9801, 0.0525, 0.6193], ["O", 0.7295, 0.5251, 0.1661], ["O", 0.7929, 0.6676, 0.4827], ["O", 0.2304, 0.7284, 0.1499], ["O", 0.8478, 0.6664, 0.9874], ["Mg", 0.5184, 0.4738, 0.9201]]}, "run_times": ["r²SCAN and HSE06 on the channel in our DFT code, 2 runs (3 to 12 atoms): 10 to 58 s each on 16 vCPUs (AMD EPYC).", "melt, quench and vibrations of the glass with PET-MAD, 6 runs (126 atoms): 1,269 to 2,663 s each on 4 vCPUs (AMD EPYC, Intel Xeon).", "r²SCAN relaxation of the glass in our DFT code, 6 runs (126 atoms): 90 to 244 s each on 16 vCPUs (AMD EPYC, Intel Xeon).", "levels of the glass in our DFT code, once with HSE06 and twice with dielectric-dependent PBE0, 6 runs (126 atoms): 185 to 324 s each on 16 vCPUs (AMD EPYC).", "melt and quench of the film with PET-MAD, 16 runs (165 atoms): 1,434 to 2,857 s each on 4 vCPUs (AMD EPYC, Intel Xeon).", "relaxation of the sheet on the film with PET-MAD and D3, 16 runs (201 atoms): 438 to 733 s each on 4 vCPUs (AMD EPYC, Intel Xeon).", "r²SCAN+rVV10 relaxation of the stack in our DFT code, 16 runs (201 atoms): 74 to 218 s each on 16 vCPUs (AMD EPYC, Intel Xeon)."]}